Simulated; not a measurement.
{"formula": "CaPt3O6", "space_group": "Cmmm", "property": "large polarons", "method": {"name": "r²SCAN, by Fröhlich's model and Feynman's solution of it, from the band masses, the Born charges and the vibrations at Γ", "program": "dft", "known_error": "In our tests on six simple semiconductors and halides, the electrons' coupling lay within 20% of the value that follows from measurements in five (listed by Devreese, arXiv:cond-mat/0004497) and was half of it in CuCl (whose measured phonon we took from memory), and holes, edges of d or f bands and compounds of Pb, Bi or Po weren't tested."}, "notes": ["Spin–orbit coupling is left out. Where an edge is made of the levels of Pt, other than s levels, it can change that carrier's mass severalfold, and the other values change with the mass.", "Masses are in electron masses, at the polar phonons' energy from each band edge, and α is the Fröhlich coupling. The model leaves out short-range forces, which can trap a carrier whatever its α.", "Here k is in the reciprocal vectors of the cell that is given."], "caution": "Some of these results are doubtful; see the notes after them.", "values": {"electron_frohlich_coupling": 0.832, "electron_polaron_binding_meV": 33, "electron_polaron_mass_m_e": 2.7, "hole_frohlich_coupling": null, "hole_polaron_binding_meV": null, "hole_polaron_mass_m_e": null, "mean_longitudinal_polar_phonon_meV": 39}, "structure": {"cell": {"a": 7.228, "b": 10.181, "c": 3.228}, "sites": [["Ca", "2a", 0, 0, 0], ["Pt", "2b", 0.5, 0, 0], ["Pt", "4f", 0.25, 0.25, 0.5], ["O", "4j", 0, 0.1625, 0.5], ["O", "8p", 0.2059, 0.3699, 0]], "relaxed_in": "r²SCAN", "starting_structure": "a calculated one, made by putting other elements into a structure from the Materials Project or the Crystallography Open Database and relaxing it with the learned potential PET-OMat"}, "ground_state": {"method": "r²SCAN", "program": "dft", "energy_above_hull_meV_per_atom": 0, "magnetic_order": "none"}, "notes_on_the_results": {"notes": ["ε∞ is 10.98 and ε₀ is 15.1, and 1/ε∞ − 1/ε₀, as a mean over directions, is 0.0251. The longitudinal polar modes that screen most lie between 18 and 82 meV. One mean stands for them only roughly.", "Electrons, at the zone-boundary point k = (0, 1, 0.5): the conductivity mass is 2.3, and α uses ⟨√m⟩² = 2.8. Summed over the polar modes, α is 0.83, and with a mean phonon of 39 meV the length √(ħ/2mω) is 5.8 Å. That is only a few atomic spacings, so the model's values are rough. The polaron is bound by 33.1 meV, and its mass is 2.7. With the band's anisotropy, the coupling adds to the polaron's mass, to first order, as α = 0.92 would in a round band. By direction and band, the masses run from about 1.6 to 7.0 or more, so one mass stands for them only roughly.", "Holes, at the zone-boundary point k = (0, 1, 0.5): the conductivity mass is 0.87, and α uses ⟨√m⟩² = 2.6. Summed over the polar modes, α is 0.83, and with a mean phonon of 40 meV the length √(ħ/2mω) is 6.0 Å. The polaron is bound by 33.6 meV, and its mass is 1.2. With the band's anisotropy, the coupling adds to the polaron's mass, to first order, as α = 1.66 would in a round band. By direction and band, the masses run from about 0.33 to 62 or more, so one mass stands for them only roughly. The conductivity mass and the polaron's mass are unsure, since they depend on how the band is interpolated and averaged between the calculated directions. The band is no ellipsoid, and by a rough estimate its warping could change the polaron's mass by a tenth to a fifth. None of these numbers for the holes counts as a value, since in r²SCAN another valley at the zone-boundary point k = (0.5, 0.5, 0.5), or a flat stretch of the band, lies within 0.05 eV of their edge, and the model leaves that out.", "Each band within 0.12 eV of an edge is calculated out to 0.4 Å⁻¹ from it, and interpolated smoothly between the calculated directions. The conductivity mass is from the carriers' mean squared speed in those bands, by Boltzmann's weights. Their kT is set to two fifths of the phonons' energy, so that a parabolic band's current would be carried at that energy.", "For the coupling and the range of masses, a band is taken as a parabola in each direction, which understates α and the polaron's mass where it flattens further out. Where it doesn't reach the phonons' energy, the parabola is fitted where it comes nearest to that, and is rough. In the coupling, a split-off band counts by its Boltzmann factor at 300 K, or is left out if it's over 0.04 eV away and flat in some direction. A polaron's mass is the conductivity mass times the factor that Feynman's whole solution gives for the ellipsoid that best fits its band.", "With so narrow a calculated gap, ε∞ and a light band's mass can be far off, and the polarons' values with them.", "The remaining notes are on the crystal's structure and ground state.", "In r²SCAN, a gap as narrow as this crystal's is often half the real one, or less."]}, "run_times": {"this_property": ["r²SCAN DFPT Γ-point phonons, permittivity and Born charges with their ground state (10 atoms, 300 k-points, 684-point k-mesh for the density and further k-points of its own for the field's response): 88 s on 16 vCPUs (AMD EPYC).", "r²SCAN single point with band energies, 4 runs (10 atoms, 180 k-points): from 8 s (bands at 1 k-point) to 12 s (bands at 56 k-points) on 4 vCPUs (AMD EPYC), summing to 38 s.", "Together these used 26 vCPU-minutes."]}}